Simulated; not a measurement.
{"material": "Lu on ZnS(110)", "family": "semiconductors under one contact", "design": {"semiconductor": "ZnS", "face": "(110)", "contact": "Lu"}, "name": "Lu on ZnS(110)", "semiconductor": "ZnS", "semiconductor_face": "(110)", "contact": "Lu", "contact_structure": "hcp", "contact_space_group": "P6_3/mmc", "spin": "none, so any magnetic order is left out", "terminating_element": null, "segregated_element": null, "method": "Periodic cells of alternating semiconductor and contact, each with two interfaces and its own orientation of the contact, which takes the strain. The learned potential PET-MAD chose each cell's endings and arrangement. Our DFT code then relaxed all but the semiconductor's middle in r²SCAN (PAW, 480 eV). A barrier joins r²SCAN's Fermi level to the bulk's HSE06 band edges through the electrostatic potential in that middle, with spin–orbit coupling in the valence edge. It and the interface energy are means of the cell's two interfaces. The interface energy is against the bulk semiconductor and the strained contact, whose strain energy is the learned potential's, at the chemical potentials given, which are in the middle of any range that is left free, and against the pure element for any added atoms. That with no reservoir has each cell at the potentials that favour it least, of those that the two crystals allow. A relaxation has settled once its forces are under 0.12 eV/Å and the next step promises under 0.03 eV, or once they are under 0.35 eV/Å and two steps have gained under 0.03 eV.", "check_against_measurements": {"summary": "The calculated electron barriers were compared with 84 published values, for cleanly laid metals and a few silicides on 16 semiconductors, and their difference between two semiconductors under one contact was 0.42 eV off (root mean square), or 0.38 eV without two partly finished cases. Diamond, SiC, GaN and ZnO were then set aside, as their barriers had been 0.6 to 1.2 eV off in separate checks of changing the contact, and on the other eleven it was 0.30 eV off, against 0.58 eV for predicting none, with barriers that were 0.16 eV too low on average, and nearly 0.4 eV on ZnS, ZnTe and CdTe. The difference between two contacts on one III–V crystal was worse than predicting none, and so was that between two nitrides or other such compounds on Si or Ge. On Ge, counting a later comparison, six of the seven contacts that were calculated under 0.35 eV measure 0.49 to 0.60. The ordered alloys, InAs, GaSb, AlSb, AlP, BP, BAs, BeTe, CdSe, the polar faces of CdS, compound contacts on any of these but Si and Ge, hole barriers, interface energies and the effect of changing the face are unchecked.", "properties": {"electron barrier": {"bar": "missed, with an error in a change of 0.42 eV, against a bar of 0.40 and 1.50 for predicting no change, once two partly finished cases are counted", "least_change_taken_as_resolved": "0.45 eV"}}, "failed": {"a barrier's change between two contacts on one III–V crystal": "an error in a change of 0.22 eV, against a bar of 0.40 and 0.17 for predicting no change", "a barrier's change between two nitrides or other such compounds on Si or Ge": "an error in a change of 0.36 eV, against a bar of 0.40 and 0.26 for predicting no change"}}, "known_limit": "Where our DFT code holds a lanthanide's 4f shell in the core, it uses pslibrary's PAW files with an added f projector. That projector was set by agreement with VASP, so a repeat in VASP isn't wholly independent.", "notes": ["the 4f electrons of Lu are held in the core, as for a trivalent atom", "every interface is clean and at 0 K; the search lets the outer 3 to 4 Å of each crystal mix, which for a reactive metal can take up most or all of the contact, as that may be only 11 Å thick", "the search is short and can miss the lowest arrangement, and the barriers have no image lowering or band bending", "the k-mesh is shifted to leave out the zone's centre, so states at a band's very edge aren't sampled; a negative barrier means that the Fermi level lies in the band, and its size is rough", "VASP supplied the band edges' small steps from the k-mesh to the true extrema, and the spin–orbit shift"], "caution": "Some of these results are doubtful; see the notes after them.", "electron_barrier_eV": 0.56, "hole_barrier_eV": 2.8, "hse06_band_gap_eV": 3.36, "interface_energy_J_per_m2": -2.6, "interface_energy_with_no_reservoir_J_per_m2": -1.93, "values_are": "means over the cells", "cells_without_a_result": 0, "barrier_standard_error_eV": 0.16, "barrier_standard_error_is": "from the difference between a cell's two interfaces", "chemical_potentials_against_the_elements_eV": {"Zn": -0.98, "S": -0.98, "Lu": 0.0}, "cells": [{"contact_face": "(10-10)", "contact_strains_percent": [6.8, -0.1], "area_angstrom2": 102.6, "formula": "Lu45S72Zn62", "electron_barrier_eV": 0.52, "hole_barrier_eV": 2.83, "interface_energy_J_per_m2": -2.75, "rough_electron_barriers_at_the_semiconductors_upper_and_lower_faces_from_the_field_in_its_middle_eV": [0.45, 0.59], "k_mesh": [4, 2, 1], "largest_force_eV_per_angstrom": 0.064, "relaxation_settled": true, "thickest_mixed_layer_angstrom": 5.4, "contact_atoms": 45, "contact_atoms_over_3.6_angstrom_from_the_semiconductors": 9, "structure_from_the_learned_potential": {"lattice_angstrom": [[3.81, 5.388, 0.0], [-11.43, 10.776, 0.0], [3.751, -6.922, 37.779]], "species": ["S", "S", "Lu", "Lu", "Lu", "Lu", "Lu", "Lu", "Lu", "Lu", "Lu", "S", "S", "Lu", "Zn", "Zn", "S", "Zn", "Zn", "S", "Zn", "Zn", "Lu", "Lu", "Lu", "Lu", "Lu", "S", "S", "S", "S", "S", "S", "S", "S", "S", "Zn", "Zn", "Zn", "S", "Zn", "Zn", "Zn", "Zn", "Zn", "Zn", "S", "S", "Zn", "S", "S", "S", "S", "S", "S", "S", "S", "Zn", "Zn", "Zn", "Zn", "Zn", "S", "S", "S", "S", "S", "Zn", "Zn", "Zn", "Zn", "Zn", "S", "S", "S", "S", "S", "Zn", "Zn", "Zn", "Zn", "Zn", "S", "S", "S", "S", "S", "Zn", "Zn", "Zn", "Zn", "Zn", "S", "S", "S", "S", "S", "Zn", "Zn", "Zn", "Zn", "Zn", "S", "S", "S", "S", "S", "Zn", "Zn", "Zn", "Zn", "Zn", "S", "S", "S", "S", "S", "Zn", "Zn", "Zn", "Zn", "Zn", "S", "S", "S", "Zn", "S", "Zn", "Zn", "Zn", "S", "Zn", "Zn", "Zn", "Zn", "S", "Zn", "S", "S", "S", "S", "Lu", "S", "S", "S", "S", "Lu", "Lu", "Lu", "Lu", "Zn", "Lu", "Lu", "Lu", "Lu", "Lu", "S", "Zn", "S", "Lu", "Lu", "Lu", "Lu", "Lu", "Lu", "Lu", "Lu", "Lu", "Lu", "Lu", "Lu", "Lu", "Lu", "Lu", "Lu", "Lu", "Lu", "Lu", "Lu"], "cartesian_positions_angstrom": [[0.334, 0.774, -17.373], [1.427, 4.556, -16.917], [-3.46, 4.849, -16.491], [-4.744, 8.318, -16.422], [-7.504, 14.469, -16.496], [-6.12, 11.336, -16.264], [-1.857, 1.667, -15.905], [-1.74, 7.607, -15.465], [-2.467, 11.002, -15.221], [-7.989, 8.724, -15.463], [-9.498, 11.951, -15.505], [-6.194, 15.197, -14.133], [-4.101, 6.844, -14.047], [1.839, 4.292, -13.335], [-1.186, 4.695, -14.791], [-4.706, 9.825, -13.998], [0.028, 2.331, -14.088], [-3.777, 3.758, -13.908], [0.162, 6.512, -13.742], [-4.12, 12.311, -13.48], [-7.64, 13.043, -14.057], [-6.993, 10.777, -13.456], [-5.929, 7.93, -12.129], [-1.96, 7.798, -12.04], [-1.747, 2.468, -11.987], [-5.981, 13.566, -11.895], [-9.652, 11.893, -11.964], [-3.897, 9.424, -11.571], [-7.732, 15.558, -11.414], [0.422, 3.652, -11.227], [-7.779, 9.774, -11.38], [-3.786, 4.01, -11.473], [-5.748, 6.749, -9.733], [-1.846, 6.632, -9.667], [1.831, 6.836, -9.515], [-5.694, 12.225, -9.608], [0.108, 5.265, -9.529], [-3.834, 10.767, -9.607], [-3.82, 5.387, -9.573], [-9.431, 12.134, -9.366], [-7.539, 10.845, -9.276], [-7.674, 16.356, -9.234], [-1.893, 8.038, -7.724], [-5.674, 8.017, -7.7], [-1.961, 2.762, -7.592], [-5.69, 13.497, -7.607], [-3.801, 9.408, -7.727], [-0.021, 4.053, -7.573], [1.901, 2.772, -7.523], [-3.866, 4.083, -7.66], [-7.555, 9.377, -7.559], [-7.6, 14.832, -7.548], [-5.691, 12.116, -5.738], [-1.921, 6.76, -5.76], [-5.719, 6.73, -5.756], [-9.505, 12.12, -5.697], [1.893, 6.758, -5.725], [-7.595, 10.782, -5.682], [-3.817, 5.39, -5.712], [-3.796, 10.734, -5.752], [0.0, 0.04, -5.659], [-0.016, 5.418, -5.684], [-7.62, 9.429, -3.81], [-3.81, 4.041, -3.81], [-3.81, 9.429, -3.81], [-7.62, 14.817, -3.81], [0.0, 4.041, -3.81], [-5.715, 13.47, -3.81], [-1.905, 8.082, -3.81], [-5.715, 8.082, -3.81], [1.905, 2.694, -3.81], [-1.905, 2.694, -3.81], [-5.715, 12.123, -1.905], [-1.905, 6.735, -1.905], [-5.715, 6.735, -1.905], [-9.525, 12.123, -1.905], [1.905, 6.735, -1.905], [-7.62, 10.776, -1.905], [-3.81, 5.388, -1.905], [-3.81, 10.776, -1.905], [0.0, 0.0, -1.905], [0.0, 5.388, -1.905], [-7.62, 9.429, 0.0], [-3.81, 4.041, 0.0], [-3.81, 9.429, 0.0], [-7.62, 14.817, 0.0], [0.0, 4.041, 0.0], [-5.715, 13.47, 0.0], [-1.905, 8.082, 0.0], [-5.715, 8.082, 0.0], [1.905, 2.694, 0.0], [-1.905, 2.694, 0.0], [-5.715, 12.123, 1.905], [-1.905, 6.735, 1.905], [-5.715, 6.735, 1.905], [-9.525, 12.123, 1.905], [1.905, 6.735, 1.905], [-7.62, 10.776, 1.905], [-3.81, 5.388, 1.905], [-3.81, 10.776, 1.905], [0.0, 0.0, 1.905], [0.0, 5.388, 1.905], [-7.62, 9.429, 3.81], [-3.81, 4.041, 3.81], [-3.81, 9.429, 3.81], [-7.62, 14.817, 3.81], [0.0, 4.041, 3.81], [-5.715, 13.47, 3.81], [-1.905, 8.082, 3.81], [-5.715, 8.082, 3.81], [1.905, 2.694, 3.81], [-1.905, 2.694, 3.81], [-5.7, 12.176, 5.81], [-1.951, 6.742, 5.738], [-5.721, 6.773, 5.776], [-9.502, 12.074, 5.661], [1.905, 6.676, 5.681], [-7.559, 10.762, 5.718], [-3.846, 5.4, 5.663], [-3.814, 10.789, 5.731], [0.014, -0.027, 5.722], [-0.048, 5.407, 5.666], [-3.833, 3.9, 7.464], [-0.042, 4.005, 7.538], [-7.574, 9.465, 7.69], [-9.478, 13.544, 7.373], [-3.81, 9.511, 7.72], [-1.896, 2.602, 7.559], [-1.998, 8.058, 7.663], [-5.675, 8.107, 7.706], [-7.586, 14.894, 7.721], [-5.687, 13.506, 7.767], [-3.865, 5.307, 9.175], [-0.27, 5.408, 9.349], [-7.439, 11.0, 9.377], [1.775, 6.606, 9.477], [-3.713, 10.822, 9.647], [-2.062, 6.748, 9.619], [-5.62, 6.793, 9.677], [-9.271, 12.441, 9.415], [-5.556, 12.303, 9.842], [2.642, 4.211, 10.138], [0.121, 3.83, 11.153], [-3.768, 4.126, 11.254], [-7.811, 10.329, 11.641], [-3.498, 9.498, 11.671], [-3.858, 6.722, 11.782], [-1.94, 2.41, 11.782], [-10.215, 12.022, 11.772], [-6.673, 12.717, 12.442], [-8.01, 15.278, 12.932], [-5.744, 9.329, 13.016], [-1.416, 8.827, 13.305], [0.429, 4.877, 13.539], [-3.325, 11.686, 13.493], [-8.851, 10.13, 13.996], [-2.134, 6.318, 13.815], [-9.31, 13.139, 14.189], [0.862, 7.486, 14.128], [-0.573, 1.242, 15.112], [-4.228, 7.413, 15.346], [-2.527, 4.314, 15.533], [-5.75, 11.127, 15.628], [-7.226, 14.169, 15.802], [-7.539, 8.294, 16.328], [-8.993, 11.475, 16.815], [0.91, 3.916, 16.619], [-0.658, 6.974, 16.302], [-2.269, 10.193, 16.28], [-6.415, 12.511, 18.598], [-7.899, 15.856, 18.55], [-1.75, 2.762, 18.372], [-3.238, 6.007, 18.331], [-4.937, 9.269, 18.348], [-8.296, 9.68, 19.663], [-9.859, 13.15, 19.473], [0.133, 5.526, 19.501], [-1.251, 8.783, 19.244], [-6.618, 6.618, 18.991]]}, "structure_relaxed_in_r2scan": {"lattice_angstrom": [[3.81, 5.388, 0.0], [-11.43, 10.776, 0.0], [3.754, -6.937, 37.943]], "species": ["S", "S", "Lu", "Lu", "Lu", "Lu", "Lu", "Lu", "Lu", "Lu", "Lu", "S", "S", "Lu", "Zn", "Zn", "S", "Zn", "Zn", "S", "Zn", "Zn", "Lu", "Lu", "Lu", "Lu", "Lu", "S", "S", "S", "S", "S", "S", "S", "S", "S", "Zn", "Zn", "Zn", "S", "Zn", "Zn", "Zn", "Zn", "Zn", "Zn", "S", "S", "Zn", "S", "S", "S", "S", "S", "S", "S", "S", "Zn", "Zn", "Zn", "Zn", "Zn", "S", "S", "S", "S", "S", "Zn", "Zn", "Zn", "Zn", "Zn", "S", "S", "S", "S", "S", "Zn", "Zn", "Zn", "Zn", "Zn", "S", "S", "S", "S", "S", "Zn", "Zn", "Zn", "Zn", "Zn", "S", "S", "S", "S", "S", "Zn", "Zn", "Zn", "Zn", "Zn", "S", "S", "S", "S", "S", "Zn", "Zn", "Zn", "Zn", "Zn", "S", "S", "S", "S", "S", "Zn", "Zn", "Zn", "Zn", "Zn", "S", "S", "S", "Zn", "S", "Zn", "Zn", "Zn", "S", "Zn", "Zn", "Zn", "Zn", "S", "Zn", "S", "S", "S", "S", "Lu", "S", "S", "S", "S", "Lu", "Lu", "Lu", "Lu", "Zn", "Lu", "Lu", "Lu", "Lu", "Lu", "S", "Zn", "S", "Lu", "Lu", "Lu", "Lu", "Lu", "Lu", "Lu", "Lu", "Lu", "Lu", "Lu", "Lu", "Lu", "Lu", "Lu", "Lu", "Lu", "Lu", "Lu", "Lu"], "cartesian_positions_angstrom": [[0.367, 0.758, -17.357], [1.491, 4.648, -16.9], [-3.501, 4.736, -16.545], [-4.771, 8.31, -16.574], [-7.509, 14.457, -16.571], [-6.16, 11.298, -16.36], [-1.773, 1.762, -15.942], [-1.862, 7.624, -15.396], [-2.428, 11.028, -15.154], [-8.145, 8.674, -15.399], [-9.459, 11.88, -15.464], [-6.34, 15.222, -14.075], [-4.175, 7.009, -13.926], [1.825, 4.274, -13.407], [-1.3, 4.721, -14.711], [-4.681, 9.702, -14.076], [0.063, 2.376, -14.096], [-3.764, 3.731, -13.974], [0.152, 6.525, -13.792], [-4.036, 12.351, -13.371], [-7.558, 13.066, -14.132], [-6.983, 10.772, -13.596], [-5.913, 7.979, -12.005], [-1.942, 7.795, -12.022], [-1.738, 2.391, -12.024], [-5.944, 13.58, -11.934], [-9.634, 11.894, -11.979], [-3.858, 9.454, -11.527], [-7.767, 15.618, -11.433], [0.44, 3.593, -11.248], [-7.777, 9.839, -11.407], [-3.751, 3.97, -11.468], [-5.732, 6.73, -9.654], [-1.843, 6.609, -9.64], [1.812, 6.824, -9.487], [-5.696, 12.232, -9.596], [0.119, 5.218, -9.58], [-3.84, 10.765, -9.606], [-3.806, 5.346, -9.595], [-9.444, 12.123, -9.345], [-7.546, 10.85, -9.296], [-7.692, 16.351, -9.262], [-1.891, 8.02, -7.736], [-5.666, 8.021, -7.681], [-1.969, 2.751, -7.597], [-5.69, 13.498, -7.626], [-3.794, 9.406, -7.696], [-0.026, 4.042, -7.566], [1.897, 2.771, -7.534], [-3.87, 4.074, -7.637], [-7.552, 9.382, -7.555], [-7.602, 14.833, -7.546], [-5.691, 12.122, -5.732], [-1.922, 6.756, -5.747], [-5.719, 6.73, -5.732], [-9.506, 12.122, -5.687], [1.892, 6.752, -5.71], [-7.596, 10.787, -5.691], [-3.819, 5.391, -5.716], [-3.798, 10.738, -5.755], [0.0, 0.039, -5.672], [-0.018, 5.415, -5.698], [-7.62, 9.429, -3.81], [-3.81, 4.041, -3.81], [-3.81, 9.429, -3.81], [-7.62, 14.817, -3.81], [0.0, 4.041, -3.81], [-5.715, 13.47, -3.81], [-1.905, 8.082, -3.81], [-5.715, 8.082, -3.81], [1.905, 2.694, -3.81], [-1.905, 2.694, -3.81], [-5.715, 12.123, -1.905], [-1.905, 6.735, -1.905], [-5.715, 6.735, -1.905], [-9.525, 12.123, -1.905], [1.905, 6.735, -1.905], [-7.62, 10.776, -1.905], [-3.81, 5.388, -1.905], [-3.81, 10.776, -1.905], [0.0, 0.0, -1.905], [0.0, 5.388, -1.905], [-7.62, 9.429, 0.0], [-3.81, 4.041, 0.0], [-3.81, 9.429, 0.0], [-7.62, 14.817, 0.0], [0.0, 4.041, 0.0], [-5.715, 13.47, 0.0], [-1.905, 8.082, 0.0], [-5.715, 8.082, 0.0], [1.905, 2.694, 0.0], [-1.905, 2.694, 0.0], [-5.715, 12.123, 1.905], [-1.905, 6.735, 1.905], [-5.715, 6.735, 1.905], [-9.525, 12.123, 1.905], [1.905, 6.735, 1.905], [-7.62, 10.776, 1.905], [-3.81, 5.388, 1.905], [-3.81, 10.776, 1.905], [0.0, 0.0, 1.905], [0.0, 5.388, 1.905], [-7.62, 9.429, 3.81], [-3.81, 4.041, 3.81], [-3.81, 9.429, 3.81], [-7.62, 14.817, 3.81], [0.0, 4.041, 3.81], [-5.715, 13.47, 3.81], [-1.905, 8.082, 3.81], [-5.715, 8.082, 3.81], [1.905, 2.694, 3.81], [-1.905, 2.694, 3.81], [-5.704, 12.182, 5.791], [-1.956, 6.74, 5.716], [-5.724, 6.781, 5.763], [-9.508, 12.077, 5.658], [1.897, 6.67, 5.662], [-7.56, 10.771, 5.722], [-3.855, 5.409, 5.664], [-3.818, 10.802, 5.73], [0.009, -0.035, 5.753], [-0.058, 5.405, 5.674], [-3.852, 3.897, 7.439], [-0.061, 3.988, 7.511], [-7.584, 9.465, 7.664], [-9.495, 13.527, 7.408], [-3.809, 9.52, 7.691], [-1.918, 2.586, 7.562], [-2.015, 8.053, 7.661], [-5.672, 8.117, 7.719], [-7.604, 14.881, 7.721], [-5.706, 13.506, 7.788], [-3.896, 5.283, 9.175], [-0.258, 5.393, 9.356], [-7.453, 10.995, 9.37], [1.758, 6.612, 9.454], [-3.699, 10.832, 9.654], [-2.075, 6.72, 9.564], [-5.615, 6.82, 9.664], [-9.285, 12.425, 9.437], [-5.57, 12.271, 9.798], [2.607, 4.214, 10.188], [0.11, 3.834, 11.126], [-3.771, 4.1, 11.218], [-7.855, 10.206, 11.565], [-3.413, 9.483, 11.581], [-3.795, 6.704, 11.764], [-1.938, 2.419, 11.77], [-10.264, 11.936, 11.782], [-6.777, 12.68, 12.45], [-8.001, 15.245, 12.94], [-5.671, 9.389, 12.827], [-1.404, 8.885, 13.325], [0.503, 4.822, 13.543], [-3.272, 11.794, 13.578], [-8.779, 10.054, 13.965], [-2.055, 6.342, 13.732], [-9.33, 13.04, 14.198], [0.851, 7.504, 14.098], [-0.598, 1.249, 15.128], [-4.231, 7.427, 15.255], [-2.536, 4.37, 15.459], [-5.704, 11.138, 15.592], [-7.246, 14.173, 15.763], [-7.489, 8.316, 16.491], [-8.98, 11.449, 16.829], [0.918, 3.961, 16.677], [-0.663, 7.008, 16.283], [-2.285, 10.201, 16.396], [-6.392, 12.504, 18.626], [-7.852, 15.847, 18.597], [-1.774, 2.745, 18.371], [-3.192, 6.067, 18.351], [-4.889, 9.27, 18.497], [-8.274, 9.694, 19.903], [-9.858, 13.151, 19.57], [0.127, 5.533, 19.624], [-1.255, 8.8, 19.409], [-6.581, 6.625, 19.232]]}}, {"contact_face": "(0001)", "contact_strains_percent": [2.5, -6.6], "area_angstrom2": 102.6, "formula": "Lu50S78Zn70", "electron_barrier_eV": 0.78, "hole_barrier_eV": 2.58, "interface_energy_J_per_m2": -2.59, "rough_electron_barriers_at_the_semiconductors_upper_and_lower_faces_from_the_field_in_its_middle_eV": [1.22, 0.34], "k_mesh": [4, 2, 1], "largest_force_eV_per_angstrom": 0.264, "relaxation_settled": false, "thickest_mixed_layer_angstrom": 4.6, "contact_atoms": 50, "contact_atoms_over_3.6_angstrom_from_the_semiconductors": 11, "structure_from_the_learned_potential": {"lattice_angstrom": [[3.81, 5.388, 0.0], [-11.43, 10.776, 0.0], [4.32, -1.512, 41.577]], "species": ["Lu", "Lu", "Lu", "Lu", "Lu", "Lu", "Lu", "Lu", "Lu", "Lu", "S", "Zn", "Zn", "Zn", "Lu", "Lu", "Lu", "Lu", "Lu", "Lu", "Lu", "S", "S", "S", "S", "S", "S", "Lu", "Lu", "Lu", "S", "S", "S", "Zn", "Zn", "S", "Zn", "Zn", "S", "S", "S", "Zn", "Zn", "S", "Zn", "S", "Zn", "S", "Zn", "Zn", "Zn", "Zn", "Zn", "Zn", "S", "S", "S", "S", "S", "S", "S", "S", "S", "S", "Zn", "Zn", "Zn", "Zn", "Zn", "S", "S", "S", "S", "S", "Zn", "Zn", "Zn", "Zn", "Zn", "S", "S", "S", "S", "S", "Zn", "Zn", "Zn", "Zn", "Zn", "S", "S", "S", "S", "S", "Zn", "Zn", "Zn", "Zn", "Zn", "S", "S", "S", "S", "S", "Zn", "Zn", "Zn", "Zn", "Zn", "S", "S", "S", "S", "S", "Zn", "Zn", "Zn", "Zn", "Zn", "S", "S", "S", "S", "S", "Zn", "Zn", "Zn", "Zn", "Zn", "S", "S", "S", "Zn", "Zn", "S", "Zn", "S", "Zn", "Zn", "Zn", "S", "S", "S", "Zn", "Zn", "Zn", "S", "S", "Zn", "Zn", "S", "Zn", "Lu", "Lu", "Zn", "Zn", "S", "Zn", "Lu", "Zn", "S", "S", "Zn", "S", "S", "S", "Lu", "Lu", "Lu", "Lu", "Lu", "Lu", "Lu", "S", "Zn", "S", "S", "S", "Lu", "Lu", "Lu", "Lu", "Lu", "Lu", "Lu", "Lu", "Lu", "Lu", "Lu", "Lu", "Lu", "Lu", "Lu", "Lu", "Lu", "Lu", "Lu", "Lu"], "cartesian_positions_angstrom": [[-3.696, 4.372, -18.353], [-5.818, 12.334, -18.369], [-5.089, 7.728, -18.24], [-1.432, 2.028, -18.116], [-9.346, 12.425, -18.175], [-1.766, 7.002, -18.202], [-7.733, 9.603, -18.471], [-7.602, 15.161, -17.76], [0.618, 4.676, -17.554], [-3.143, 10.451, -17.963], [-1.58, 9.096, -16.328], [-5.48, 10.029, -16.461], [-1.714, 4.293, -16.184], [-9.338, 10.06, -16.122], [-3.974, 5.974, -15.526], [0.272, 1.824, -15.402], [-7.374, 7.735, -15.542], [0.159, 7.397, -15.304], [-7.136, 12.216, -15.274], [2.347, 4.51, -14.438], [-3.487, 9.479, -14.348], [-6.38, 9.757, -14.122], [-5.89, 6.214, -13.797], [-2.125, 7.076, -13.67], [-9.188, 12.704, -13.565], [2.098, 7.048, -13.491], [-5.296, 12.81, -13.422], [-1.646, 4.472, -13.419], [-9.177, 10.04, -13.346], [-6.059, 8.093, -12.003], [-3.82, 9.365, -11.622], [-7.564, 15.051, -11.648], [-3.641, 4.015, -11.592], [-1.827, 8.116, -11.511], [-9.405, 13.587, -11.373], [0.054, 4.072, -11.452], [-1.832, 2.548, -11.213], [-5.87, 13.423, -11.206], [-7.896, 9.596, -11.098], [-5.749, 6.717, -9.716], [-1.894, 6.763, -9.629], [-3.796, 5.385, -9.65], [-3.807, 10.694, -9.63], [-9.524, 12.267, -9.497], [-7.534, 16.19, -9.553], [-5.722, 12.058, -9.442], [-0.038, 5.384, -9.501], [1.926, 6.637, -9.414], [-7.688, 10.886, -9.226], [-5.707, 8.017, -7.701], [-1.9, 8.085, -7.67], [-5.692, 13.465, -7.556], [-1.929, 2.714, -7.57], [-9.533, 13.568, -7.56], [-3.823, 9.403, -7.701], [-3.817, 4.073, -7.705], [-7.574, 14.842, -7.656], [-0.037, 4.071, -7.6], [-7.6, 9.394, -7.514], [-5.699, 12.101, -5.698], [-1.923, 6.758, -5.751], [-5.717, 6.726, -5.759], [-9.516, 12.142, -5.73], [1.901, 6.729, -5.708], [-7.611, 10.792, -5.651], [-3.816, 5.378, -5.726], [-3.796, 10.737, -5.738], [0.012, 0.009, -5.7], [-0.025, 5.414, -5.676], [-7.62, 9.429, -3.81], [-3.81, 4.041, -3.81], [-3.81, 9.429, -3.81], [-7.62, 14.817, -3.81], [0.0, 4.041, -3.81], [-5.715, 13.47, -3.81], [-1.905, 8.082, -3.81], [-5.715, 8.082, -3.81], [1.905, 2.694, -3.81], [-1.905, 2.694, -3.81], [-5.715, 12.123, -1.905], [-1.905, 6.735, -1.905], [-5.715, 6.735, -1.905], [-9.525, 12.123, -1.905], [1.905, 6.735, -1.905], [-7.62, 10.776, -1.905], [-3.81, 5.388, -1.905], [-3.81, 10.776, -1.905], [0.0, 0.0, -1.905], [0.0, 5.388, -1.905], [-7.62, 9.429, 0.0], [-3.81, 4.041, 0.0], [-3.81, 9.429, 0.0], [-7.62, 14.817, 0.0], [0.0, 4.041, 0.0], [-5.715, 13.47, 0.0], [-1.905, 8.082, 0.0], [-5.715, 8.082, 0.0], [1.905, 2.694, 0.0], [-1.905, 2.694, 0.0], [-5.715, 12.123, 1.905], [-1.905, 6.735, 1.905], [-5.715, 6.735, 1.905], [-9.525, 12.123, 1.905], [1.905, 6.735, 1.905], [-7.62, 10.776, 1.905], [-3.81, 5.388, 1.905], [-3.81, 10.776, 1.905], [0.0, 0.0, 1.905], [0.0, 5.388, 1.905], [-7.62, 9.429, 3.81], [-3.81, 4.041, 3.81], [-3.81, 9.429, 3.81], [-7.62, 14.817, 3.81], [0.0, 4.041, 3.81], [-5.715, 13.47, 3.81], [-1.905, 8.082, 3.81], [-5.715, 8.082, 3.81], [1.905, 2.694, 3.81], [-1.905, 2.694, 3.81], [-5.698, 12.101, 5.689], [-1.934, 6.721, 5.698], [-5.704, 6.767, 5.81], [-9.498, 12.137, 5.736], [1.873, 6.699, 5.672], [-7.608, 10.765, 5.713], [-3.829, 5.354, 5.762], [-3.783, 10.77, 5.734], [0.012, 0.036, 5.668], [-0.038, 5.372, 5.696], [-0.065, 3.963, 7.55], [-7.581, 14.866, 7.573], [-7.63, 9.448, 7.65], [-1.915, 8.065, 7.568], [-5.708, 13.509, 7.522], [-3.774, 9.466, 7.716], [-9.51, 13.524, 7.605], [-3.835, 4.008, 7.715], [-1.965, 2.614, 7.567], [-5.692, 8.131, 7.729], [-11.256, 10.912, 9.383], [-5.739, 12.052, 9.348], [1.846, 6.462, 9.382], [-2.013, 6.636, 9.418], [-0.209, 5.086, 9.579], [-3.741, 10.93, 9.529], [-7.746, 10.705, 9.623], [-9.51, 12.397, 9.666], [-5.609, 6.841, 9.805], [-3.862, 5.068, 9.856], [-2.13, 2.717, 10.903], [-7.326, 14.912, 11.291], [-6.33, 12.915, 11.292], [1.509, 3.651, 11.516], [-2.281, 7.945, 11.606], [-7.563, 9.602, 11.7], [-1.261, 4.767, 11.793], [-3.814, 10.083, 11.783], [-3.698, 3.968, 12.298], [-5.526, 6.174, 12.355], [0.006, 6.733, 12.692], [2.026, 5.677, 13.206], [-6.531, 11.88, 13.269], [-6.949, 15.63, 13.518], [1.092, 2.154, 13.574], [-6.947, 8.188, 13.503], [-3.623, 7.496, 13.922], [-4.942, 9.832, 14.212], [-2.236, 5.409, 14.342], [-1.239, 8.619, 14.824], [-1.296, 2.007, 15.187], [-8.601, 11.658, 15.125], [-5.294, 13.524, 15.057], [1.359, 4.165, 15.29], [-0.206, 6.296, 15.75], [-7.224, 15.39, 15.995], [-2.875, 10.229, 16.014], [-6.114, 11.238, 16.231], [-3.043, 3.961, 16.258], [-4.747, 5.24, 17.929], [-1.132, 4.653, 17.807], [0.895, 2.193, 18.115], [-4.028, 11.86, 17.858], [-7.279, 12.79, 18.071], [-6.124, 9.204, 17.858], [-3.038, 8.111, 18.084], [0.397, 7.488, 18.083], [-9.163, 9.915, 18.18], [2.678, 5.09, 18.317], [-2.758, 5.664, 20.654], [-0.962, 8.451, 20.785], [-3.663, 10.18, 20.488], [-5.546, 7.43, 20.494], [-5.09, 13.284, 20.871], [-8.428, 13.652, 21.005], [-6.976, 10.573, 20.692], [-10.455, 11.001, 20.933], [0.537, 5.079, 20.639], [-1.443, 2.434, 20.644]]}, "structure_relaxed_in_r2scan": {"lattice_angstrom": [[3.81, 5.388, 0.0], [-11.43, 10.776, 0.0], [4.372, -1.669, 41.652]], "species": ["Lu", "Lu", "Lu", "Lu", "Lu", "Lu", "Lu", "Lu", "Lu", "Lu", "S", "Zn", "Zn", "Zn", "Lu", "Lu", "Lu", "Lu", "Lu", "Lu", "Lu", "S", "S", "S", "S", "S", "S", "Lu", "Lu", "Lu", "S", "S", "S", "Zn", "Zn", "S", "Zn", "Zn", "S", "S", "S", "Zn", "Zn", "S", "Zn", "S", "Zn", "S", "Zn", "Zn", "Zn", "Zn", "Zn", "Zn", "S", "S", "S", "S", "S", "S", "S", "S", "S", "S", "Zn", "Zn", "Zn", "Zn", "Zn", "S", "S", "S", "S", "S", "Zn", "Zn", "Zn", "Zn", "Zn", "S", "S", "S", "S", "S", "Zn", "Zn", "Zn", "Zn", "Zn", "S", "S", "S", "S", "S", "Zn", "Zn", "Zn", "Zn", "Zn", "S", "S", "S", "S", "S", "Zn", "Zn", "Zn", "Zn", "Zn", "S", "S", "S", "S", "S", "Zn", "Zn", "Zn", "Zn", "Zn", "S", "S", "S", "S", "S", "Zn", "Zn", "Zn", "Zn", "Zn", "S", "S", "S", "Zn", "Zn", "S", "Zn", "S", "Zn", "Zn", "Zn", "S", "S", "S", "Zn", "Zn", "Zn", "S", "S", "Zn", "Zn", "S", "Zn", "Lu", "Lu", "Zn", "Zn", "S", "Zn", "Lu", "Zn", "S", "S", "Zn", "S", "S", "S", "Lu", "Lu", "Lu", "Lu", "Lu", "Lu", "Lu", "S", "Zn", "S", "S", "S", "Lu", "Lu", "Lu", "Lu", "Lu", "Lu", "Lu", "Lu", "Lu", "Lu", "Lu", "Lu", "Lu", "Lu", "Lu", "Lu", "Lu", "Lu", "Lu", "Lu"], "cartesian_positions_angstrom": [[-3.711, 4.44, -18.464], [-5.768, 12.334, -18.398], [-5.115, 7.724, -18.312], [-1.44, 1.911, -18.246], [-9.398, 12.35, -18.248], [-1.7, 7.023, -18.196], [-7.701, 9.608, -18.647], [-7.613, 15.064, -17.405], [0.579, 4.592, -17.352], [-3.125, 10.445, -17.961], [-1.55, 9.106, -16.334], [-5.544, 10.036, -16.547], [-1.814, 4.224, -16.215], [-9.093, 10.144, -16.216], [-4.041, 5.966, -15.561], [0.257, 1.735, -15.372], [-7.302, 7.729, -15.598], [0.192, 7.41, -15.302], [-7.122, 12.268, -15.227], [2.229, 4.463, -14.11], [-3.531, 9.52, -14.408], [-6.383, 9.741, -14.098], [-5.873, 6.209, -13.752], [-2.092, 7.129, -13.682], [-9.233, 12.596, -13.459], [2.093, 7.056, -13.416], [-5.264, 12.749, -13.394], [-1.623, 4.518, -13.488], [-9.181, 9.956, -13.427], [-6.056, 8.113, -12.02], [-3.811, 9.371, -11.61], [-7.592, 14.999, -11.575], [-3.631, 4.045, -11.584], [-1.814, 8.136, -11.546], [-9.429, 13.524, -11.319], [0.076, 4.09, -11.462], [-1.83, 2.585, -11.23], [-5.877, 13.392, -11.211], [-7.934, 9.57, -11.111], [-5.747, 6.722, -9.696], [-1.884, 6.778, -9.629], [-3.789, 5.395, -9.679], [-3.798, 10.69, -9.649], [-9.542, 12.23, -9.441], [-7.565, 16.173, -9.547], [-5.731, 12.039, -9.421], [-0.025, 5.399, -9.531], [1.928, 6.675, -9.41], [-7.695, 10.851, -9.259], [-5.707, 8.012, -7.711], [-1.89, 8.089, -7.678], [-5.704, 13.458, -7.56], [-1.927, 2.734, -7.571], [-9.543, 13.567, -7.544], [-3.82, 9.401, -7.693], [-3.815, 4.087, -7.697], [-7.586, 14.834, -7.631], [-0.032, 4.087, -7.604], [-7.607, 9.381, -7.512], [-5.703, 12.098, -5.69], [-1.918, 6.762, -5.748], [-5.719, 6.725, -5.751], [-9.518, 12.138, -5.714], [1.903, 6.739, -5.707], [-7.614, 10.787, -5.667], [-3.814, 5.381, -5.734], [-3.798, 10.736, -5.749], [0.008, 0.012, -5.706], [-0.022, 5.418, -5.686], [-7.62, 9.429, -3.81], [-3.81, 4.041, -3.81], [-3.81, 9.429, -3.81], [-7.62, 14.817, -3.81], [0.0, 4.041, -3.81], [-5.715, 13.47, -3.81], [-1.905, 8.082, -3.81], [-5.715, 8.082, -3.81], [1.905, 2.694, -3.81], [-1.905, 2.694, -3.81], [-5.715, 12.123, -1.905], [-1.905, 6.735, -1.905], [-5.715, 6.735, -1.905], [-9.525, 12.123, -1.905], [1.905, 6.735, -1.905], [-7.62, 10.776, -1.905], [-3.81, 5.388, -1.905], [-3.81, 10.776, -1.905], [0.0, 0.0, -1.905], [0.0, 5.388, -1.905], [-7.62, 9.429, 0.0], [-3.81, 4.041, 0.0], [-3.81, 9.429, 0.0], [-7.62, 14.817, 0.0], [0.0, 4.041, 0.0], [-5.715, 13.47, 0.0], [-1.905, 8.082, 0.0], [-5.715, 8.082, 0.0], [1.905, 2.694, 0.0], [-1.905, 2.694, 0.0], [-5.715, 12.123, 1.905], [-1.905, 6.735, 1.905], [-5.715, 6.735, 1.905], [-9.525, 12.123, 1.905], [1.905, 6.735, 1.905], [-7.62, 10.776, 1.905], [-3.81, 5.388, 1.905], [-3.81, 10.776, 1.905], [0.0, 0.0, 1.905], [0.0, 5.388, 1.905], [-7.62, 9.429, 3.81], [-3.81, 4.041, 3.81], [-3.81, 9.429, 3.81], [-7.62, 14.817, 3.81], [0.0, 4.041, 3.81], [-5.715, 13.47, 3.81], [-1.905, 8.082, 3.81], [-5.715, 8.082, 3.81], [1.905, 2.694, 3.81], [-1.905, 2.694, 3.81], [-5.714, 12.099, 5.681], [-1.93, 6.72, 5.674], [-5.705, 6.778, 5.787], [-9.506, 12.141, 5.735], [1.88, 6.695, 5.653], [-7.624, 10.755, 5.761], [-3.831, 5.368, 5.777], [-3.789, 10.789, 5.737], [0.016, 0.027, 5.695], [-0.034, 5.368, 5.729], [-0.071, 3.99, 7.583], [-7.592, 14.847, 7.581], [-7.647, 9.428, 7.698], [-1.912, 8.081, 7.549], [-5.725, 13.481, 7.551], [-3.776, 9.487, 7.692], [-9.532, 13.517, 7.645], [-3.831, 4.011, 7.688], [-1.956, 2.63, 7.55], [-5.688, 8.144, 7.73], [-11.295, 10.902, 9.419], [-5.781, 11.987, 9.328], [1.82, 6.475, 9.32], [-2.05, 6.632, 9.334], [-0.236, 5.171, 9.647], [-3.741, 10.963, 9.523], [-7.778, 10.538, 9.833], [-9.56, 12.385, 9.676], [-5.589, 6.825, 9.734], [-3.812, 5.006, 9.9], [-2.257, 2.622, 10.938], [-7.47, 14.878, 11.29], [-6.351, 12.956, 11.222], [1.398, 3.564, 11.556], [-2.285, 7.9, 11.544], [-8.007, 9.893, 12.148], [-1.273, 4.632, 11.867], [-3.763, 10.063, 11.727], [-3.733, 3.961, 12.283], [-5.5, 6.206, 12.271], [-0.078, 6.667, 12.695], [1.992, 5.702, 13.083], [-6.471, 11.892, 13.207], [-6.627, 15.541, 13.409], [1.153, 2.088, 13.629], [-6.846, 8.132, 13.467], [-3.63, 7.529, 13.89], [-4.947, 9.852, 14.102], [-2.283, 5.443, 14.294], [-1.271, 8.604, 14.801], [-1.283, 2.049, 14.987], [-8.521, 11.564, 15.095], [-5.182, 13.528, 14.989], [1.354, 4.238, 15.179], [-0.224, 6.325, 15.7], [-7.234, 15.34, 15.924], [-2.932, 10.216, 16.0], [-6.02, 11.296, 16.129], [-3.068, 3.984, 16.186], [-4.826, 5.232, 17.891], [-1.122, 4.599, 17.687], [0.924, 2.238, 18.16], [-4.166, 11.79, 18.072], [-7.285, 12.822, 17.962], [-6.319, 9.107, 17.479], [-3.097, 8.17, 18.117], [0.344, 7.478, 18.014], [-9.183, 9.895, 18.241], [2.712, 5.134, 18.252], [-2.731, 5.541, 20.61], [-0.909, 8.284, 20.825], [-3.369, 10.266, 20.644], [-5.481, 7.598, 20.404], [-4.936, 13.442, 21.16], [-8.284, 13.609, 21.065], [-6.715, 10.69, 20.412], [-10.465, 11.097, 20.885], [0.637, 4.989, 20.594], [-1.465, 2.428, 20.641]]}}, {"contact_face": "(0001)", "contact_strains_percent": [2.5, -6.6], "area_angstrom2": 102.6, "formula": "Lu60S71Zn63", "electron_barrier_eV": 0.36, "hole_barrier_eV": 2.99, "interface_energy_J_per_m2": -2.46, "rough_electron_barriers_at_the_semiconductors_upper_and_lower_faces_from_the_field_in_its_middle_eV": [0.19, 0.54], "k_mesh": [4, 2, 1], "largest_force_eV_per_angstrom": 0.056, "relaxation_settled": true, "thickest_mixed_layer_angstrom": 4.5, "contact_atoms": 60, "contact_atoms_over_3.6_angstrom_from_the_semiconductors": 20, "structure_from_the_learned_potential": {"lattice_angstrom": [[-7.62, 5.388, 0.0], [-3.81, -10.776, 0.0], [-2.564, -1.034, 41.772]], "species": ["Lu", "Lu", "Lu", "Lu", "Lu", "Lu", "Lu", "Lu", "Lu", "Lu", "S", "S", "Zn", "Zn", "Lu", "S", "Lu", "Lu", "Lu", "Lu", "Lu", "Lu", "S", "S", "Zn", "S", "Lu", "Lu", "Lu", "Zn", "S", "S", "S", "S", "Zn", "Zn", "S", "S", "S", "Zn", "Zn", "S", "S", "Zn", "Zn", "S", "Zn", "Zn", "Zn", "S", "Zn", "Zn", "Zn", "S", "S", "S", "S", "S", "S", "S", "S", "S", "Zn", "Zn", "Zn", "Zn", "Zn", "S", "S", "S", "S", "S", "Zn", "Zn", "Zn", "Zn", "Zn", "S", "S", "S", "S", "S", "Zn", "Zn", "Zn", "Zn", "Zn", "S", "S", "S", "S", "S", "Zn", "Zn", "Zn", "Zn", "Zn", "S", "S", "S", "S", "S", "Zn", "Zn", "Zn", "Zn", "Zn", "S", "S", "S", "S", "S", "Zn", "Zn", "Zn", "Zn", "Zn", "S", "S", "S", "S", "S", "Zn", "Zn", "Zn", "Zn", "Zn", "Zn", "S", "S", "Zn", "S", "S", "S", "Zn", "Zn", "Zn", "Lu", "S", "Zn", "Lu", "S", "S", "S", "S", "Lu", "Zn", "S", "Lu", "S", "S", "Lu", "Lu", "Lu", "Lu", "Lu", "Lu", "Zn", "S", "Zn", "S", "Zn", "Zn", "Zn", "Lu", "Lu", "Lu", "Lu", "Lu", "Lu", "Lu", "Lu", "Lu", "Lu", "Lu", "Lu", "Lu", "Lu", "Lu", "Lu", "Lu", "Lu", "Lu", "Lu", "Lu", "Lu", "Lu", "Lu", "Lu", "Lu", "Lu", "Lu", "Lu", "Lu"], "cartesian_positions_angstrom": [[-7.427, 1.593, -18.004], [-0.743, -0.641, -17.713], [-4.248, 0.593, -17.851], [-3.288, -2.656, -17.849], [-6.085, -4.815, -17.401], [-9.41, -3.867, -17.349], [-5.458, -8.271, -17.27], [-6.814, -1.634, -17.456], [-2.522, -5.827, -17.26], [-5.202, 3.746, -16.739], [-3.35, -7.884, -15.79], [-6.552, -6.625, -15.521], [-2.6, -0.405, -15.679], [-5.924, 0.434, -15.412], [-8.46, 2.607, -15.093], [-2.735, -4.703, -14.777], [-4.694, -2.36, -14.927], [-3.597, 1.958, -14.369], [-3.937, -10.072, -14.286], [-8.32, -1.047, -14.169], [-7.74, -4.909, -14.046], [-4.508, -6.574, -13.807], [-9.503, -3.282, -13.233], [-5.398, -4.058, -13.056], [-2.627, -0.786, -13.248], [-7.802, 1.325, -12.875], [-5.466, -0.006, -12.415], [-2.702, -3.825, -12.099], [-5.99, 3.144, -12.08], [-5.827, -8.949, -12.072], [-0.331, -0.616, -11.936], [-7.542, -6.459, -11.833], [-3.476, -6.31, -11.41], [-7.449, -1.453, -11.354], [-5.741, -2.917, -11.058], [-9.518, -2.563, -11.07], [-3.751, -1.546, -11.136], [-5.676, 1.436, -9.854], [-1.944, 1.492, -9.642], [-7.617, -5.508, -9.662], [-0.105, 0.107, -9.644], [-1.84, -3.99, -9.541], [-9.509, -4.105, -9.448], [-7.578, 0.05, -9.498], [-3.738, 0.09, -9.394], [-5.725, -4.201, -9.25], [-3.719, -5.353, -9.293], [-5.749, 2.693, -7.708], [-5.721, -8.061, -7.639], [-7.624, 4.079, -7.763], [-1.905, -2.641, -7.638], [-9.466, -2.725, -7.55], [-5.724, -2.665, -7.495], [-7.654, -6.77, -7.7], [-7.601, -1.313, -7.618], [-3.826, -1.308, -7.574], [-3.767, -6.799, -7.547], [-5.719, -4.074, -5.672], [-5.731, 1.38, -5.782], [-1.902, -4.007, -5.746], [-5.705, -9.426, -5.748], [-9.51, -4.081, -5.691], [-3.816, 0.038, -5.668], [-7.62, -5.434, -5.737], [0.001, -0.03, -5.747], [-3.786, -5.379, -5.681], [-7.627, 0.022, -5.691], [-3.81, -1.347, -3.81], [-7.62, -6.735, -3.81], [-7.62, 4.041, -3.81], [-3.81, -6.735, -3.81], [-7.62, -1.347, -3.81], [-5.715, -8.082, -3.81], [-5.715, -2.694, -3.81], [-9.525, -2.694, -3.81], [-1.905, -2.694, -3.81], [-5.715, 2.694, -3.81], [-5.715, -9.429, -1.905], [-5.715, -4.041, -1.905], [-9.525, -4.041, -1.905], [-1.905, -4.041, -1.905], [-5.715, 1.347, -1.905], [-3.81, -5.388, -1.905], [-3.81, 0.0, -1.905], [-7.62, 0.0, -1.905], [-3.81, -10.776, -1.905], [-7.62, -5.388, -1.905], [-3.81, -6.735, 0.0], [-3.81, -1.347, 0.0], [-7.62, -1.347, 0.0], [-7.62, 4.041, 0.0], [-7.62, -6.735, 0.0], [-1.905, -2.694, 0.0], [-5.715, -8.082, 0.0], [-5.715, 2.694, 0.0], [-9.525, -2.694, 0.0], [-5.715, -2.694, 0.0], [-1.905, -4.041, 1.905], [-5.715, -9.429, 1.905], [-5.715, 1.347, 1.905], [-9.525, -4.041, 1.905], [-5.715, -4.041, 1.905], [-3.81, -10.776, 1.905], [-3.81, -5.388, 1.905], [-7.62, -5.388, 1.905], [-7.62, 0.0, 1.905], [-3.81, 0.0, 1.905], [-7.62, 4.041, 3.81], [-3.81, -6.735, 3.81], [-7.62, -6.735, 3.81], [-7.62, -1.347, 3.81], [-3.81, -1.347, 3.81], [-9.525, -2.694, 3.81], [-1.905, -2.694, 3.81], [-5.715, -2.694, 3.81], [-5.715, 2.694, 3.81], [-5.715, -8.082, 3.81], [-9.566, -4.035, 5.71], [-1.892, -4.121, 5.661], [-5.772, -4.009, 5.733], [-5.674, 1.264, 5.704], [-5.676, -9.385, 5.776], [-7.588, -0.02, 5.667], [-0.011, -0.048, 5.77], [-3.708, -0.021, 5.71], [-7.672, -5.398, 5.734], [-3.882, -5.349, 5.654], [-9.573, -2.506, 7.417], [-3.66, -1.356, 7.64], [-7.759, -6.728, 7.676], [-5.672, -2.559, 7.536], [-7.576, 3.971, 7.774], [-7.616, -1.195, 7.694], [-3.862, -6.562, 7.626], [-5.769, -7.942, 7.631], [-1.83, -2.935, 7.554], [-5.658, 2.373, 7.665], [-1.961, -0.9, 9.62], [-9.586, -3.763, 9.433], [-3.895, -5.077, 9.392], [-9.329, -6.376, 9.804], [-5.849, -3.785, 9.528], [-5.607, -9.08, 9.642], [-2.055, -3.713, 9.88], [-5.579, 1.736, 9.981], [-7.734, -2.143, 10.13], [-3.467, 1.196, 11.28], [-7.646, 4.598, 11.419], [-3.634, -8.858, 11.377], [-7.691, -5.984, 11.834], [-4.181, -6.22, 11.52], [-5.598, -3.909, 12.147], [-6.073, 0.37, 12.277], [-2.039, -4.968, 12.372], [-2.297, -0.758, 13.011], [-5.904, -7.282, 13.369], [-5.954, 4.018, 13.388], [-7.608, -1.935, 12.988], [-3.571, -3.064, 13.629], [-9.616, -3.145, 13.946], [-7.744, 1.859, 13.7], [-4.017, 1.431, 13.824], [-4.232, -9.683, 14.123], [-7.538, -4.818, 14.02], [-5.076, -1.384, 15.234], [-8.477, -0.376, 15.373], [-3.663, -7.654, 16.146], [-1.658, -2.564, 15.714], [-4.621, -4.655, 15.599], [-5.922, 1.767, 15.897], [-7.789, -3.296, 16.225], [-2.448, 0.735, 16.169], [-10.443, -5.499, 16.393], [-7.268, -6.735, 16.316], [-5.335, -7.314, 18.914], [-9.573, -2.948, 18.866], [-6.02, -4.168, 18.678], [-4.633, -10.455, 19.067], [-8.764, -6.111, 19.154], [-3.453, -1.824, 18.39], [-7.58, 2.592, 18.64], [-4.23, 1.5, 18.856], [-2.561, -5.101, 18.255], [-6.746, -0.789, 18.292], [-6.751, -5.938, 21.663], [-3.387, -6.965, 21.517], [-7.524, -2.691, 21.346], [-6.078, -9.165, 21.718], [-10.22, -4.768, 21.682], [-4.828, -0.585, 21.317], [-1.34, -1.727, 21.656], [-5.801, 2.629, 21.832], [-4.024, -3.752, 21.172], [-8.3, 0.439, 21.005]]}, "structure_relaxed_in_r2scan": {"lattice_angstrom": [[-7.62, 5.388, 0.0], [-3.81, -10.776, 0.0], [-2.448, -0.916, 41.953]], "species": ["Lu", "Lu", "Lu", "Lu", "Lu", "Lu", "Lu", "Lu", "Lu", "Lu", "S", "S", "Zn", "Zn", "Lu", "S", "Lu", "Lu", "Lu", "Lu", "Lu", "Lu", "S", "S", "Zn", "S", "Lu", "Lu", "Lu", "Zn", "S", "S", "S", "S", "Zn", "Zn", "S", "S", "S", "Zn", "Zn", "S", "S", "Zn", "Zn", "S", "Zn", "Zn", "Zn", "S", "Zn", "Zn", "Zn", "S", "S", "S", "S", "S", "S", "S", "S", "S", "Zn", "Zn", "Zn", "Zn", "Zn", "S", "S", "S", "S", "S", "Zn", "Zn", "Zn", "Zn", "Zn", "S", "S", "S", "S", "S", "Zn", "Zn", "Zn", "Zn", "Zn", "S", "S", "S", "S", "S", "Zn", "Zn", "Zn", "Zn", "Zn", "S", "S", "S", "S", "S", "Zn", "Zn", "Zn", "Zn", "Zn", "S", "S", "S", "S", "S", "Zn", "Zn", "Zn", "Zn", "Zn", "S", "S", "S", "S", "S", "Zn", "Zn", "Zn", "Zn", "Zn", "Zn", "S", "S", "Zn", "S", "S", "S", "Zn", "Zn", "Zn", "Lu", "S", "Zn", "Lu", "S", "S", "S", "S", "Lu", "Zn", "S", "Lu", "S", "S", "Lu", "Lu", "Lu", "Lu", "Lu", "Lu", "Zn", "S", "Zn", "S", "Zn", "Zn", "Zn", "Lu", "Lu", "Lu", "Lu", "Lu", "Lu", "Lu", "Lu", "Lu", "Lu", "Lu", "Lu", "Lu", "Lu", "Lu", "Lu", "Lu", "Lu", "Lu", "Lu", "Lu", "Lu", "Lu", "Lu", "Lu", "Lu", "Lu", "Lu", "Lu", "Lu"], "cartesian_positions_angstrom": [[-7.491, 1.579, -18.06], [-0.794, -0.678, -17.694], [-4.258, 0.608, -18.004], [-3.378, -2.585, -18.047], [-6.177, -4.823, -17.469], [-9.437, -3.805, -17.406], [-5.508, -8.31, -17.263], [-6.794, -1.628, -17.542], [-2.63, -5.698, -17.194], [-5.266, 3.74, -16.684], [-3.382, -7.878, -15.801], [-6.549, -6.612, -15.5], [-2.667, -0.323, -15.704], [-5.752, 0.304, -15.53], [-8.45, 2.594, -15.076], [-2.682, -4.795, -14.669], [-4.579, -2.437, -15.017], [-3.582, 1.993, -14.324], [-3.932, -10.093, -14.282], [-8.252, -1.079, -14.26], [-7.741, -4.908, -14.007], [-4.492, -6.592, -13.782], [-9.517, -3.254, -13.257], [-5.388, -4.06, -13.077], [-2.586, -0.881, -13.282], [-7.751, 1.317, -12.877], [-5.404, -0.046, -12.589], [-2.68, -3.832, -12.111], [-5.912, 3.093, -11.973], [-5.859, -9.069, -12.088], [-0.268, -0.67, -11.911], [-7.512, -6.435, -11.804], [-3.491, -6.323, -11.363], [-7.404, -1.436, -11.326], [-5.704, -2.913, -11.08], [-9.475, -2.54, -11.098], [-3.759, -1.556, -11.143], [-5.684, 1.44, -9.74], [-1.952, 1.472, -9.637], [-7.616, -5.491, -9.668], [-0.098, 0.112, -9.679], [-1.841, -4.0, -9.518], [-9.508, -4.082, -9.447], [-7.568, 0.052, -9.5], [-3.757, 0.069, -9.428], [-5.718, -4.189, -9.244], [-3.723, -5.359, -9.283], [-5.747, 2.701, -7.705], [-5.728, -8.078, -7.661], [-7.621, 4.101, -7.743], [-1.895, -2.63, -7.649], [-9.473, -2.728, -7.558], [-5.725, -2.66, -7.505], [-7.643, -6.758, -7.676], [-7.607, -1.318, -7.597], [-3.826, -1.317, -7.564], [-3.775, -6.803, -7.522], [-5.718, -4.069, -5.663], [-5.728, 1.382, -5.755], [-1.902, -4.004, -5.733], [-5.709, -9.421, -5.731], [-9.511, -4.077, -5.678], [-3.816, 0.039, -5.684], [-7.618, -5.428, -5.749], [-0.004, -0.02, -5.76], [-3.788, -5.372, -5.69], [-7.627, 0.028, -5.699], [-3.81, -1.347, -3.81], [-7.62, -6.735, -3.81], [-7.62, 4.041, -3.81], [-3.81, -6.735, -3.81], [-7.62, -1.347, -3.81], [-5.715, -8.082, -3.81], [-5.715, -2.694, -3.81], [-9.525, -2.694, -3.81], [-1.905, -2.694, -3.81], [-5.715, 2.694, -3.81], [-5.715, -9.429, -1.905], [-5.715, -4.041, -1.905], [-9.525, -4.041, -1.905], [-1.905, -4.041, -1.905], [-5.715, 1.347, -1.905], [-3.81, -5.388, -1.905], [-3.81, 0.0, -1.905], [-7.62, 0.0, -1.905], [-3.81, -10.776, -1.905], [-7.62, -5.388, -1.905], [-3.81, -6.735, 0.0], [-3.81, -1.347, 0.0], [-7.62, -1.347, 0.0], [-7.62, 4.041, 0.0], [-7.62, -6.735, 0.0], [-1.905, -2.694, 0.0], [-5.715, -8.082, 0.0], [-5.715, 2.694, 0.0], [-9.525, -2.694, 0.0], [-5.715, -2.694, 0.0], [-1.905, -4.041, 1.905], [-5.715, -9.429, 1.905], [-5.715, 1.347, 1.905], [-9.525, -4.041, 1.905], [-5.715, -4.041, 1.905], [-3.81, -10.776, 1.905], [-3.81, -5.388, 1.905], [-7.62, -5.388, 1.905], [-7.62, 0.0, 1.905], [-3.81, 0.0, 1.905], [-7.62, 4.041, 3.81], [-3.81, -6.735, 3.81], [-7.62, -6.735, 3.81], [-7.62, -1.347, 3.81], [-3.81, -1.347, 3.81], [-9.525, -2.694, 3.81], [-1.905, -2.694, 3.81], [-5.715, -2.694, 3.81], [-5.715, 2.694, 3.81], [-5.715, -8.082, 3.81], [-9.568, -4.041, 5.696], [-1.895, -4.12, 5.646], [-5.772, -4.016, 5.718], [-5.674, 1.263, 5.68], [-5.679, -9.38, 5.765], [-7.59, -0.019, 5.677], [-0.022, -0.05, 5.794], [-3.704, -0.024, 5.726], [-7.675, -5.408, 5.76], [-3.884, -5.355, 5.666], [-9.588, -2.549, 7.443], [-3.682, -1.388, 7.596], [-7.753, -6.748, 7.653], [-5.685, -2.581, 7.556], [-7.595, 3.962, 7.729], [-7.629, -1.234, 7.647], [-3.852, -6.567, 7.625], [-5.767, -7.949, 7.66], [-1.843, -2.968, 7.57], [-5.665, 2.373, 7.647], [-1.982, -0.887, 9.582], [-9.539, -3.798, 9.406], [-3.902, -5.083, 9.433], [-9.337, -6.405, 9.813], [-5.862, -3.813, 9.514], [-5.611, -9.089, 9.638], [-2.059, -3.708, 9.841], [-5.636, 1.726, 9.914], [-7.717, -2.124, 10.121], [-3.526, 1.13, 11.243], [-7.661, 4.59, 11.372], [-3.579, -8.838, 11.36], [-7.733, -6.003, 11.823], [-4.226, -6.219, 11.492], [-5.71, -3.901, 12.19], [-6.129, 0.368, 12.235], [-2.078, -4.998, 12.387], [-2.307, -0.687, 12.987], [-5.965, -7.333, 13.312], [-6.029, 4.0, 13.399], [-7.699, -1.894, 12.912], [-3.627, -3.032, 13.53], [-9.61, -3.096, 13.944], [-7.777, 1.866, 13.667], [-4.065, 1.424, 13.802], [-4.208, -9.591, 14.111], [-7.657, -4.866, 14.06], [-4.999, -1.305, 15.186], [-8.46, -0.375, 15.337], [-3.649, -7.592, 16.181], [-1.684, -2.585, 15.638], [-4.625, -4.585, 15.623], [-5.852, 1.766, 15.939], [-7.766, -3.25, 16.233], [-2.348, 0.761, 16.191], [-10.43, -5.413, 16.397], [-7.222, -6.702, 16.346], [-5.315, -7.387, 19.019], [-9.595, -3.013, 18.915], [-6.071, -4.243, 18.735], [-4.666, -10.554, 19.247], [-8.777, -6.206, 19.234], [-3.492, -1.854, 18.3], [-7.605, 2.597, 18.616], [-4.188, 1.467, 18.864], [-2.541, -5.117, 18.307], [-6.766, -0.766, 18.3], [-6.703, -5.873, 21.754], [-3.344, -6.901, 21.628], [-7.472, -2.569, 21.276], [-6.048, -9.123, 21.854], [-10.138, -4.706, 21.778], [-4.689, -0.541, 21.386], [-1.235, -1.718, 21.907], [-5.695, 2.65, 21.915], [-3.969, -3.678, 21.159], [-8.236, 0.545, 21.05]]}}], "notes_on_the_results": {"notes": ["in cells 1, 2 and 3 the two interfaces together are rich in the semiconductor's anions, as the search could choose among a face's endings and add atoms; a real contact with fewer to draw on could have another barrier", "the relaxation of cell 2 stopped before it had settled, so those values aren't a fully relaxed interface's", "at electron barriers under 0.21 eV the Fermi level is inside r²SCAN's own conduction band, whose electrons may hold the barrier up", "in all of its cells the two crystals have mixed, so the interface isn't abrupt: the barrier there is that of the mixed layer found, and not of the contact's own crystal and face, and the interface energy includes the heat of that reaction, as far as this thin cell and short search let it go", "the search could add or remove atoms at the chemical potentials given, as if from a reservoir, and the interface energy includes what that gained; had the two crystals been their only source, with pure elements left over, the same cells would give −1.93 J/m², or less if those elements reacted in turn", "in cell 2 the thin contact has sheared, changed its structure or lost its order, as most atoms in its middle have left its crystal's sites, and the interface energy includes what that gained", "the calculated gap is 0.2 to 0.4 eV narrower than the measured one"]}, "run_times": ["structure search with the learned potential PET-MAD, 3 runs (179 to 198 atoms): 691 to 883 s each on 16 vCPUs (AMD EPYC, Intel Xeon).", "r²SCAN relaxation in our DFT code, 3 runs (179 to 198 atoms): 2,359 to 5,940 s each on 16 vCPUs (AMD EPYC, Intel Xeon).", "r²SCAN single point in our DFT code (179 atoms): 1,517 s on 16 vCPUs (AMD EPYC).", "r²SCAN single point in our DFT code, 2 runs (194 to 198 atoms): 351 to 623 s each on 60 vCPUs (AMD EPYC)."]}